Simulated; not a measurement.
{"formula": "Ca2LaZn", "space_group": "P4mm", "property": "magnetic ground state among collinear orders", "method": {"name": "r²SCAN", "program": "dft", "known_error": "On metals with no moment on V to Ni or in an f shell in our tests, it told rightly whether a magnet has a net moment or is an antiferromagnet in 4 of 7, gave moments to 7 of 18 that have no magnetic order, and made weak magnets' moments several times too large. Its competing phases and elements may have used any of our builds. Put on one zero, their energies agreed within 0.13 meV per atom in nine of ten, but about one magnetic run in fifty ended in another state."}, "notes": ["The moments are spins alone, and a site's is that within a sphere whose radius is about 0.4 of its atom's shortest bond.", "A label such as Ca2 counts that element's sites, in the structure's order."], "caution": "Some of these results are doubtful; see the notes after them.", "structure": {"cell": {"a": 3.725, "c": 9.745}, "sites": [["Ca", "1a", 0, 0, 0], ["Ca", "1b", 0.5, 0.5, 0.3156], ["La", "1a", 0, 0, 0.6323], ["Zn", "1b", 0.5, 0.5, 0.8196]], "relaxed_in": "r²SCAN", "starting_structure": "a calculated one from the Alexandria database"}, "values": {"magnetic_order": "antiferromagnetic", "kind_of_order_is_decided_in_this_method": true, "net_moment_μB_per_formula_unit": 0.0, "site_moments_μB": {"Ca2": [0.05, -0.05], "La": [0.21, -0.21], "Zn": [0.07, -0.07]}, "list_of_orders": [{"order": "the ground state's order (spins opposed in all of the La–La pairs at 9.67 Å)", "energy_meV_per_magnetic_atom": -10.1}, {"order": "parallel spins", "energy_meV_per_magnetic_atom": 0}, {"order": "no moments", "energy_meV_per_magnetic_atom": 10.1}]}, "ground_state": {"method": "r²SCAN", "program": "dft", "energy_above_hull_meV_per_atom": 31}, "notes_on_the_results": {"notes": ["By their coarse meshes of k-points, the list's energies can be several meV off.", "Another structure of this formula, one from Alexandria in space group I4/mmm, lies 25 meV per atom below the crystal.", "Spins are parallel out to 8.33 Å, and opposed in all of the La–La pairs at 9.75 Å and in all at 10.43 Å. The spins form alternating (001) layers, 9.7 Å apart. DFT often gives a metal weak moments that the real one lacks, so this one's may not be real.", "This is the lowest state found from seven collinear starts. The list's distances and energies, per La, are from rougher runs with fewer k-points, on the structure relaxed from parallel spins. With the two compared states relaxed and with the full k-points, this state lies 9.6 meV per La below parallel spins."]}}